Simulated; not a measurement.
{"material": "amorphous In₅₀Si₃₀W₂₀ oxide", "nominal_atomic_percent": {"In": 16.95, "O": 66.1, "Si": 10.17, "W": 6.78}, "how_its_cells_were_made": "The learned potential PET-MAD-S 1.6 cooled 6 melts of about 100 atoms (starting temperature 3500 to 4000 K) at 77 to 89 K/ps, with its pressure corrected to DFT's, to 45% of their starting temperature, and then to 300 K in a few ps. VASP, in r²SCAN+rVV10 without spin, then relaxed each glass's atoms and volume at 0 K. Springs kept the hot anions from pairing. So fast a quench leaves more disorder than a real glass has, and the composition may really crystallise or unmix.", "cell": "Number 2 of 5. One cell's values scatter about the glass's.", "atoms_in_the_cell": {"In": 18, "O": 68, "Si": 10, "W": 7}, "structure": {"method": "A learned potential's quench, last relaxed in r²SCAN+rVV10 by our DFT code.", "cubic_cell_side_angstrom": 11.211, "positions_angstrom": {"In": [[1.36, 8.44, 5.26], [0.26, 0.68, 4.74], [3.97, 1.93, 4.44], [4.44, 8.12, 3.19], [7.4, 9.75, 9.24], [8.34, 1.25, 4.05], [11.17, 5.74, 5.46], [5.15, 6.16, 0.58], [9.47, 1.16, 0.94], [1.33, 0.46, 9.98], [2.22, 3.42, 10.63], [9.99, 1.0, 7.76], [5.49, 7.43, 6.48], [9.14, 9.86, 6.13], [8.53, 8.3, 0.89], [2.08, 7.9, 0.05], [0.65, 6.14, 8.61], [8.58, 5.08, 0.49]], "O": [[3.93, 8.65, 7.24], [9.53, 3.29, 1.57], [10.73, 1.76, 10.57], [5.34, 0.44, 4.77], [4.51, 5.7, 7.17], [6.86, 2.56, 3.62], [3.4, 4.76, 0.71], [1.22, 10.14, 0.17], [9.79, 8.48, 7.81], [8.38, 7.94, 5.75], [5.91, 10.08, 2.62], [3.89, 7.72, 1.27], [5.03, 5.7, 2.73], [6.37, 6.36, 4.91], [9.55, 3.26, 4.39], [1.24, 6.95, 6.61], [11.09, 5.09, 3.04], [4.82, 3.99, 4.39], [9.26, 5.7, 4.78], [7.18, 6.63, 0.65], [5.54, 8.92, 4.81], [9.89, 10.22, 1.25], [4.11, 3.77, 9.43], [3.36, 10.96, 2.03], [10.11, 1.22, 2.94], [1.76, 2.26, 8.95], [8.85, 3.63, 10.3], [2.09, 4.61, 8.01], [2.71, 9.14, 3.82], [7.69, 10.51, 4.57], [3.16, 2.59, 6.29], [10.38, 2.92, 8.23], [2.59, 4.81, 3.34], [2.44, 0.43, 4.49], [10.12, 5.89, 7.41], [0.75, 1.32, 6.77], [0.92, 2.45, 3.74], [5.53, 10.59, 8.82], [7.62, 5.16, 3.0], [3.75, 6.74, 4.73], [8.36, 10.93, 7.84], [6.29, 3.9, 1.1], [9.56, 0.79, 5.7], [0.41, 8.01, 9.69], [0.72, 3.91, 5.96], [2.66, 10.98, 8.42], [5.1, 6.32, 9.73], [8.72, 6.37, 9.66], [3.56, 8.96, 10.12], [9.18, 9.06, 10.2], [7.02, 8.08, 7.98], [0.22, 7.27, 3.88], [0.25, 4.44, 10.07], [8.08, 7.99, 2.98], [6.99, 9.75, 0.21], [1.4, 6.19, 1.44], [11.17, 9.91, 5.45], [7.63, 0.67, 1.74], [0.85, 10.64, 2.75], [4.17, 2.23, 2.37], [11.02, 10.59, 8.9], [9.87, 6.61, 1.39], [0.49, 8.29, 1.61], [2.49, 6.4, 9.71], [2.83, 1.46, 0.07], [7.41, 5.58, 7.31], [1.24, 3.52, 1.36], [5.27, 0.53, 0.57]], "Si": [[3.89, 1.09, 1.25], [0.05, 6.73, 2.31], [6.11, 10.35, 4.27], [3.98, 5.34, 3.97], [2.16, 4.76, 1.77], [2.41, 10.63, 3.25], [6.46, 10.88, 1.26], [0.23, 9.87, 1.43], [10.47, 9.06, 9.18], [10.34, 3.27, 9.82]], "W": [[3.85, 5.4, 8.8], [3.95, 9.8, 8.63], [10.68, 3.3, 3.06], [8.0, 6.84, 4.36], [1.63, 2.91, 7.13], [8.52, 6.72, 7.97], [6.25, 4.05, 2.86]]}}, "density": {"method": "The volume that VASP's r²SCAN+rVV10 gave after the learned potential's quench.", "known_error": "It was 4% from the measured density (root mean square) in 45 oxide glasses and dense films.", "g_per_cm3": 5.57}, "thermal_conductivity": {"method": "Calculated by the harmonic theory of Allen and Feldman, in r²SCAN+rVV10 without spin, by our plane-wave PAW DFT code. That relaxed the cell's atoms again at its volume, to 0.003 eV/Å, and found its force constants by perturbation theory, at 500 eV and Γ. They were interpolated to 4×4×4 wavevectors, with the long-ranged forces of the Born charges. A mode's diffusivity sums its couplings to the others by the heat flux, and we gave that sum's delta function a Gaussian's standard deviation of 1.1 meV, which is four spacings of the lower half of the modes. The modes have Bose–Einstein statistics, and the structure is frozen at every temperature. Anharmonicity, the long free paths of sound waves, any electrons' heat and a film's interfaces are left out.", "known_error": "It usually reads low, and it failed its check on films. For about 55 bulk oxide glasses at room temperature, it gave a median 0.8 of the measured value, and 0.65 to 1.1 for eight in ten. About a quarter of those were measured as diffusivities, which we multiplied by our own heat capacities. For 19 oxide and nitride films the median was 0.8 too, but that range was 0.5 to 1.6, and it predicted the changes between one laboratory's films no better than assuming none. In–Zn and In–Ga–Zn oxides read 0.45 to 0.75, and no oxide of Hf or Zr could be checked. Other temperatures are nearly unchecked, and the cold values can be much lower still, as Si₃N₄'s was at 100 K.", "at_300_k_w_per_m_k": 0.584, "along_x_y_and_z_at_300_k_w_per_m_k": [0.573, 0.597, 0.581], "by_temperature_w_per_m_k": {"100 K": 0.343, "150 K": 0.442, "200 K": 0.506, "250 K": 0.551, "300 K": 0.584, "400 K": 0.627, "500 K": 0.653, "600 K": 0.669}}, "dielectric_response": {"method": "Perturbation theory in r²SCAN+rVV10 by our DFT code, on a shifted 2×2×2 mesh, with the ions' part from the harmonic modes at Γ. One soft mode can dominate that part in a cell.", "known_error": "These weren't themselves checked against measurements. In 356 oxide cells both constants were a median 2% above those of a method in VASP, whose static constant erred by about 25% against measured oxides. That one was 1.6 to 1.8 times too high for five of nine films with much La or Zr, and only 0.4 to 0.6 of the four highest measured constants, those of Nb₂O₅, SrTa₂O₆, LaLuO₃ and a bismuth borate.", "electronic_dielectric_constant": 3.49, "static_dielectric_constant": 12.2, "mean_born_charges_e": {"In": 3.42, "O": -1.9, "Si": 3.29, "W": 4.92}}, "notes_on_the_results": {"remarks": ["One melt gave no relaxation. The relaxation stalled."]}, "run_times": ["r²SCAN+rVV10 relaxation, perturbation theory with a field and Allen–Feldman sums in our DFT code (103 atoms): 601 s on 16 vCPUs (AMD EPYC)."]}